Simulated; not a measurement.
{"material": "amorphous SiO₂/largely crystalline HfO₂ with an oxide layer of 75% Sc and 25% Mg", "family": "dipole layers between amorphous silica and largely crystalline hafnia", "design": {"dopant": "Mg", "codopant": "Sc", "share": 75}, "added_cations_1e14_per_cm2": {"Mg": 1.81, "Sc": 5.44}, "method": "Learned potentials made this structure. NEP89 quenched the two films, and PET-MAD relaxed them, and then, with every mass set to 25 u, melted the middle of the stack at 5000 K, held it at 3200 K for 4.5 ps, cooled it to 1400 K in 9 ps and then to 100 K, and relaxed it. r²SCAN at 500 eV (PAW, Γ point, dipole correction) then relaxed it for up to 12 steps, towards 0.12 eV/Å. Atoms tagged 0 stayed where the potentials put them, and those tagged 2 moved as one body. The undoped stacks' and crystalline oxides' values were calculated beforehand in the DFT code, with the same PAW files. A threshold shift is the vacuum step of a blank, which is the same stack with a layer of HfO₂, less this stack's.", "check_against_measurements": "This method missed its check: for six elements, differences between mean shifts were 0.32 V off, where 0.25 was allowed and predicting no change gives 0.44. That supports a large change's direction, and not its size. The other quantities are unchecked. Measured with Sc alone, in other stacks: −0.05 V for a whole film of its oxide, with fixed charge taken out (Adachi et al., ECS Transactions 11(4), 157, 2007).", "limits": "There is no silicon channel, gate metal or fixed charge, and the layer was put at the interface by hand. The potentials have no explicit long-range electrostatics. PET-MAD's energies favour large dipoles more than r²SCAN's do, so it probably exaggerates differences between layers. The slab's free faces can set its gap. The melt's height is fixed by an assumed volume for each oxide, which the added thickness mostly repeats.", "note": "This is one small glass. Its step scatters from glass to glass by 0.6 to 1.2 V, depending on the layer, so only the mean of many is a prediction. A state's shares are as the DFT code divides it among the atoms, and another division would give other shares.", "zero_of_the_shifts": "The blank only adds HfO₂ to HfO₂, which should shift nothing, yet its vacuum step lies 0.26 ± 0.05 V from that of the stack with no layer, for an unknown cause. So the zero of these shifts is unsure by about that much, and those from the blank were mostly more negative than the measured ones. This layer's mean shift is negative from the blank and positive from the stack with no layer, so the calculation doesn't show which way it moves a threshold.", "threshold_shift_of_all_cells_V": {"mean": -0.183, "standard_error": 0.07, "cells": 128, "mean_from_the_stack_with_no_layer": 0.082}, "r2SCAN": {"vacuum_step_hafnia_less_silica_eV": -1.188, "slab_gap_eV": 3.712, "highest_filled_state_shares": {"Si": 0.02, "O": 0.95, "Hf": 0.01, "Mg": 0.01, "Sc": 0.02}, "lowest_empty_state_shares": {"Si": 0.0, "O": 0.39, "Hf": 0.61, "Mg": 0.0, "Sc": 0.0}, "threshold_shift_V": -0.607, "largest_force_left_eV_per_angstrom": 0.095, "dopants": {"Mg": {"effective_coordination_number": 4.29, "oxygen_bond_angstrom": 2.051, "share_of_its_oxygens_on_Si": 0.89, "share_of_its_oxygens_on_Hf": 0.22}, "Sc": {"effective_coordination_number": 4.45, "oxygen_bond_angstrom": 2.039, "share_of_its_oxygens_on_Si": 0.64, "share_of_its_oxygens_on_Hf": 0.45}}, "Si_O_Si_bridges": 37, "oxygens_on_one_Si": 21, "O_O_bonds": 0}, "structure_from_the_learned_potentials": {"cell_angstrom": [10.5, 10.5, 28.0], "elements": "Si O O Si O O Si O O O O O O O O O O O Si Si O Si O O O O Si Si O O Si O O Si Si O Si O Si Si O O O O Si Si O O O O O O O Si Si O O O Si Si Si O O Si O O O Si O O O Si O O O O Hf O O O O Hf O O O O Hf O O O O O O Hf O Hf O O Hf O O O O Hf Hf Hf Hf Hf O Hf Hf Hf Hf O Hf Hf Hf O Hf O O O O Hf O Hf O O O O O O O O O O Hf O O Hf O Hf O O O O O O Mg O O Sc O O Sc Sc O Sc Mg Sc O O Sc", "tags": "0010011010001101100100001001101110110010011110000110110111001001011101011112112111121122221212222122122211212111212211221112211122121222112221121111111111111111111", "positions_angstrom": [[9.808, 4.388, 5.811], [6.827, 3.411, 7.605], [1.486, 9.664, 12.904], [0.954, 9.727, 6.258], [6.502, 7.398, 5.262], [4.919, 6.532, 9.575], [3.032, 4.538, 9.148], [2.878, 5.903, 8.167], [8.43, 7.809, 9.597], [0.759, 0.532, 5.273], [5.803, 4.938, 5.814], [9.678, 7.114, 7.266], [5.297, 4.744, 12.908], [3.458, 8.57, 8.976], [9.866, 4.404, 7.426], [7.2, 7.672, 13.961], [2.573, 1.661, 15.484], [4.779, 7.23, 7.1], [6.358, 0.833, 6.246], [9.267, 1.618, 10.656], [8.28, 4.0, 5.417], [10.03, 7.358, 5.703], [0.396, 3.266, 5.318], [7.738, 0.859, 7.145], [6.249, 3.836, 10.225], [0.888, 8.255, 5.577], [6.811, 3.658, 6.008], [7.767, 7.794, 11.137], [10.077, 0.417, 14.955], [4.859, 0.7, 6.962], [0.047, 3.465, 8.544], [9.01, 8.489, 12.185], [1.376, 7.424, 14.187], [3.263, 0.778, 7.397], [5.748, 3.192, 8.757], [3.284, 4.572, 10.731], [3.914, 7.117, 8.443], [10.159, 9.804, 7.28], [6.322, 2.248, 10.83], [6.037, 6.415, 6.458], [4.265, 3.652, 8.424], [9.834, 2.877, 15.105], [5.959, 1.673, 9.338], [1.579, 3.732, 8.786], [3.94, 0.922, 12.219], [0.844, 1.93, 6.123], [7.196, 6.24, 7.616], [6.655, 10.052, 5.265], [10.175, 5.834, 5.136], [10.203, 1.05, 11.777], [9.727, 2.999, 9.809], [2.39, 1.992, 6.686], [9.248, 8.488, 15.058], [2.823, 9.831, 9.814], [7.415, 8.677, 5.66], [6.504, 8.708, 11.533], [3.776, 8.057, 13.272], [3.102, 0.753, 8.974], [9.21, 0.554, 7.792], [8.287, 7.394, 8.034], [9.642, 9.772, 16.014], [6.299, 2.237, 5.402], [8.869, 8.301, 5.015], [8.329, 8.828, 13.703], [10.222, 1.77, 7.323], [5.078, 2.038, 11.787], [7.804, 1.925, 11.296], [5.868, 3.926, 14.199], [7.6, 8.695, 7.302], [9.096, 0.569, 9.388], [2.43, 9.941, 6.926], [2.367, 8.619, 13.824], [2.301, 7.7, 18.579], [9.895, 0.112, 19.316], [6.251, 5.575, 19.202], [6.28, 8.977, 22.974], [6.183, 4.245, 17.484], [9.76, 5.223, 19.38], [2.782, 8.98, 22.975], [8.135, 5.114, 17.406], [4.51, 3.153, 14.623], [8.153, 1.427, 18.659], [7.838, 2.518, 16.782], [4.526, 6.574, 20.971], [9.39, 5.445, 15.138], [5.58, 9.28, 15.527], [4.525, 2.577, 22.547], [9.778, 6.538, 22.932], [1.028, 9.299, 21.162], [2.778, 3.725, 22.985], [0.756, 5.497, 16.922], [6.276, 1.284, 22.918], [6.516, 2.747, 18.97], [2.779, 10.414, 21.442], [1.021, 1.329, 20.962], [6.28, 10.415, 21.445], [4.524, 1.324, 20.962], [10.014, 7.664, 18.894], [9.78, 10.419, 21.448], [9.78, 8.982, 22.98], [7.758, 10.327, 13.848], [4.529, 9.297, 21.156], [8.029, 1.328, 20.966], [4.53, 7.831, 22.552], [1.258, 1.905, 18.923], [8.288, 1.656, 14.947], [1.026, 2.577, 22.552], [3.019, 3.477, 16.066], [6.273, 3.725, 22.975], [1.006, 6.114, 18.789], [8.232, 6.548, 18.84], [9.795, 3.843, 16.805], [8.031, 7.831, 22.553], [6.414, 4.9, 15.426], [6.277, 5.165, 21.451], [2.777, 5.166, 21.458], [4.246, 6.575, 18.8], [4.714, 2.868, 17.165], [1.029, 7.833, 22.557], [9.776, 1.286, 22.923], [7.602, 7.69, 17.285], [0.396, 9.472, 16.931], [4.658, 0.242, 13.501], [9.778, 5.168, 21.458], [8.032, 6.577, 20.97], [0.882, 9.179, 18.77], [9.758, 2.643, 18.61], [5.199, 8.209, 18.484], [8.029, 4.051, 21.165], [8.033, 9.3, 21.16], [2.71, 5.278, 19.408], [2.779, 6.538, 22.928], [8.318, 10.455, 16.817], [2.774, 1.283, 22.913], [1.028, 4.052, 21.17], [6.282, 6.535, 22.923], [6.265, 9.352, 17.372], [4.453, 5.386, 17.247], [4.524, 4.048, 21.16], [8.027, 2.579, 22.552], [9.776, 3.728, 22.984], [4.756, 1.664, 18.82], [3.019, 2.594, 19.214], [1.024, 6.58, 20.974], [3.711, 10.237, 11.144], [1.295, 9.551, 10.021], [1.27, 3.049, 17.213], [4.694, 0.268, 17.427], [3.387, 3.805, 12.796], [2.674, 1.845, 12.641], [6.553, 0.124, 19.174], [7.825, 6.46, 15.538], [7.446, 6.257, 11.414], [2.29, 0.094, 19.172], [5.54, 8.889, 13.36], [0.821, 5.791, 14.896], [7.051, 2.832, 13.96], [4.122, 0.292, 15.491], [0.167, 9.65, 11.501], [1.391, 0.855, 14.042], [2.557, 9.681, 15.065], [2.226, 4.435, 14.47], [5.614, 5.639, 11.123]]}, "structure_after_r2SCAN": {"cell_angstrom": [10.5, 10.5, 28.0], "elements": "Si O O Si O O Si O O O O O O O O O O O Si Si O Si O O O O Si Si O O Si O O Si Si O Si O Si Si O O O O Si Si O O O O O O O Si Si O O O Si Si Si O O Si O O O Si O O O Si O O O O Hf O O O O Hf O O O O Hf O O O O O O Hf O Hf O O Hf O O O O Hf Hf Hf Hf Hf O Hf Hf Hf Hf O Hf Hf Hf O Hf O O O O Hf O Hf O O O O O O O O O O Hf O O Hf O Hf O O O O O O Mg O O Sc O O Sc Sc O Sc Mg Sc O O Sc", "tags": "0010011010001101100100001001101110110010011110000110110111001001011101011112112111121122221212222122122211212111212211221112211122121222112221121111111111111111111", "positions_angstrom": [[9.808, 4.388, 5.811], [6.827, 3.411, 7.605], [1.373, 9.383, 12.647], [0.954, 9.727, 6.258], [6.502, 7.398, 5.262], [4.9, 6.474, 9.552], [3.011, 4.527, 9.116], [2.878, 5.903, 8.167], [8.474, 7.77, 9.583], [0.759, 0.532, 5.273], [5.803, 4.938, 5.814], [9.678, 7.114, 7.266], [5.233, 4.542, 12.764], [3.424, 8.551, 8.935], [9.866, 4.404, 7.426], [7.049, 7.311, 13.814], [2.342, 1.289, 15.272], [4.779, 7.23, 7.1], [6.358, 0.833, 6.246], [9.256, 1.564, 10.651], [8.28, 4.0, 5.417], [10.03, 7.358, 5.703], [0.396, 3.266, 5.318], [7.738, 0.859, 7.145], [6.187, 3.775, 10.251], [0.888, 8.255, 5.577], [6.811, 3.658, 6.008], [7.758, 7.527, 11.059], [9.894, 0.023, 14.668], [4.859, 0.7, 6.962], [0.037, 3.437, 8.53], [8.913, 8.249, 12.109], [1.232, 7.028, 13.749], [3.263, 0.778, 7.397], [5.743, 3.181, 8.757], [3.184, 4.519, 10.704], [3.914, 7.117, 8.443], [10.159, 9.804, 7.28], [6.287, 2.176, 10.796], [6.037, 6.415, 6.458], [4.265, 3.652, 8.424], [9.624, 2.451, 14.915], [5.966, 1.642, 9.28], [1.571, 3.712, 8.721], [3.876, 0.767, 12.154], [0.844, 1.93, 6.123], [7.196, 6.24, 7.616], [6.655, 10.052, 5.265], [10.175, 5.834, 5.136], [10.152, 0.909, 11.774], [9.76, 2.937, 9.817], [2.39, 1.992, 6.686], [9.129, 8.11, 14.924], [2.771, 9.805, 9.75], [7.415, 8.677, 5.66], [6.362, 8.248, 11.418], [3.665, 7.794, 13.004], [3.107, 0.753, 8.973], [9.21, 0.554, 7.792], [8.287, 7.394, 8.034], [9.527, 9.44, 15.807], [6.299, 2.237, 5.402], [8.869, 8.301, 5.015], [8.182, 8.462, 13.609], [10.222, 1.77, 7.323], [5.045, 1.838, 11.714], [7.78, 1.856, 11.254], [5.684, 3.602, 14.002], [7.6, 8.695, 7.302], [9.089, 0.52, 9.385], [2.43, 9.941, 6.926], [2.211, 8.276, 13.536], [2.088, 7.162, 18.329], [9.666, -0.422, 19.082], [6.014, 5.011, 18.914], [6.054, 8.425, 22.707], [6.025, 3.621, 17.233], [9.551, 4.693, 19.108], [2.556, 8.428, 22.709], [7.946, 4.64, 17.156], [4.264, 2.937, 14.363], [7.956, 0.892, 18.411], [7.54, 2.074, 16.551], [4.3, 6.022, 20.705], [9.181, 5.045, 14.844], [5.393, 8.928, 15.324], [4.298, 2.024, 22.281], [9.552, 5.986, 22.666], [0.802, 8.747, 20.896], [2.552, 3.173, 22.718], [0.507, 5.129, 16.637], [6.05, 0.731, 22.652], [6.293, 2.193, 18.759], [2.552, 9.862, 21.176], [0.794, 0.776, 20.696], [6.054, 9.862, 21.179], [4.298, 0.772, 20.695], [9.801, 7.157, 18.627], [9.553, 9.866, 21.182], [9.554, 8.43, 22.714], [7.515, 9.929, 13.704], [4.303, 8.745, 20.89], [7.802, 0.775, 20.7], [4.304, 7.278, 22.286], [1.037, 1.378, 18.656], [8.06, 1.264, 14.742], [0.8, 2.024, 22.286], [2.855, 3.125, 15.881], [6.047, 3.173, 22.709], [0.789, 5.598, 18.532], [8.024, 6.044, 18.589], [9.641, 3.435, 16.581], [7.805, 7.278, 22.286], [6.22, 4.497, 15.273], [6.05, 4.613, 21.185], [2.551, 4.614, 21.191], [4.036, 5.931, 18.532], [4.59, 2.183, 16.808], [0.803, 7.28, 22.291], [9.55, 0.734, 22.656], [7.396, 7.236, 17.086], [0.289, 9.203, 16.735], [4.513, 0.037, 13.447], [9.552, 4.616, 21.192], [7.806, 6.024, 20.704], [0.696, 8.649, 18.536], [9.542, 2.106, 18.316], [4.926, 7.566, 18.12], [7.803, 3.498, 20.899], [7.806, 8.747, 20.893], [2.469, 4.722, 19.15], [2.552, 5.985, 22.662], [8.191, 10.074, 16.599], [2.548, 0.731, 22.647], [0.801, 3.5, 20.904], [6.055, 5.982, 22.656], [6.003, 8.827, 17.18], [4.139, 4.668, 16.995], [4.298, 3.495, 20.894], [7.8, 2.027, 22.286], [9.55, 3.175, 22.718], [4.526, 1.112, 18.566], [2.81, 2.062, 18.903], [0.798, 6.027, 20.708], [3.683, 10.076, 11.08], [1.221, 9.586, 9.851], [1.077, 2.713, 17.052], [4.33, -0.387, 17.331], [3.203, 3.657, 12.636], [2.563, 1.65, 12.464], [6.338, -0.439, 18.909], [7.626, 6.018, 15.337], [7.565, 5.956, 11.215], [2.079, -0.438, 18.978], [5.399, 8.671, 13.234], [0.591, 5.472, 14.611], [6.832, 2.47, 13.781], [3.832, -0.116, 15.402], [0.024, 9.467, 11.289], [1.195, 0.583, 13.754], [2.353, 9.24, 14.851], [1.98, 4.093, 14.323], [5.604, 5.667, 11.148]]}, "run_times": ["melt and quench of 2 cells with the learned potential PET-MAD, 64 runs (163 atoms): 2,967 to 6,470 s each on 4 vCPUs (AMD EPYC, Intel Xeon).", "r²SCAN relaxation, 128 runs (163 atoms): 99 to 826 s each on 16 vCPUs (AMD EPYC, Intel Xeon).", "HSE06 single point, 4 runs (163 atoms): 669 to 952 s each on 16 vCPUs (Intel Xeon)."]}